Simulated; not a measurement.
{"formula": "S", "space_group": "R-3", "property": "sound speeds, the Debye temperature, and rough estimates of the thermal conductivity", "method": {"name": "Christoffel's equation for sound, starting from the crystal as relaxed in rVV10", "program": "VASP 6.6.1", "run_in": "rVV10", "by_quantity": ["Debye temperature, longitudinal speed of sound, transverse speed of sound: rVV10, from the elastic constants"], "in_general": "The elastic constants, from strained cells in the ground state's own method, give the speeds and the Debye temperature. Cahill's model gives the conductivity of a glass, and Slack's formula a rough one for the crystal, with no scattering calculated and the anharmonicity guessed from Poisson's ratio. In our test on 51 measured crystals, with r²SCAN's elastic constants, Slack's was typically off by a factor of 2.6, either way. The ground state's own program gives the stresses. Our own scripts fit the elastic constants to them, and apply the published formulas.", "caveats": ["Its strongest bonds join up in one direction at most, so the forces between its chains, molecules, ions or lone atoms set most of its speeds. Vibrations, which are left out, would soften those forces. Cahill's model counts every atom, and so can be too high for a crystal of stiff molecules."]}, "notes": ["Its strongest bonds join up in one direction at most, so the forces between its chains, molecules, ions or lone atoms set most of its speeds. Vibrations, which are left out, would soften those forces. Cahill's model counts every atom, and so can be too high for a crystal of stiff molecules."], "values": {"longitudinal_sound_speed_of_a_polycrystal_in_km/s": 3.58, "shear_sound_speed_of_a_polycrystal_in_km/s": 2.04, "Debye_mean_of_the_sound_speeds_in_km/s": 2.19, "highest_sound_speed_in_any_direction_in_km/s": 4.27, "lowest_sound_speed_in_any_direction_in_km/s": 1.62, "acoustic_impedance_of_a_polycrystal_in_MRayl": 8.2, "Debye_temperature_from_the_elastic_constants_in_K": 228, "least_lattice_thermal_conductivity_at_300_K_by_Cahill's_model_in_W/(m_K)": 0.5, "lattice_thermal_conductivity_at_300_K_by_Slack's_formula_in_W/(m_K)": 1.4}, "structure": {"cell": {"a": 10.702, "c": 4.221}, "sites": [["S", "18f", 0.0422, 0.1946, 0.1072]], "relaxed_in": "rVV10", "starting_structure": "a measured one from the Crystallography Open Database"}, "notes_on_the_results": {"notes": ["Sound, from the elastic constants by VASP's rVV10: in a polycrystal 3.58 km/s lengthwise and 2.04 in shear, from a bulk modulus of 16.7 GPa, a shear modulus of 9.5 GPa and a density of 2.29 g/cm³. Its acoustic impedance is 8.2 MRayl.", "The three waves' speeds in km/s are 4.17, 2.57 and 1.75 along a; 2.87, 1.88 and 1.88 along c. Over all directions they range from 1.62 to 4.27.", "Debye temperature: 228 K, from a mean speed of 2.19 km/s, which is over the single crystal's directions and weights the slowest waves most.", "Cahill's model gives 0.50 W/(m K) at 300 K for the conductivity that its lattice would have as a glass, which is roughly the least that it could have.", "Slack's formula gives 1.4 W/(m K) at 300 K, for 6 atoms in the primitive cell and a Grüneisen parameter of 1.55, which is only guessed from Poisson's ratio, 0.26. No scattering of phonons was calculated."]}, "run_times": {"this_calculation": ["The learned potential PET-OMat, finite-difference Hessian to precondition DFT's relaxation, 5 runs (6 atoms): 10 to 13 s each on 4 vCPUs (Intel Xeon), summing to 60 s.", "VASP, rVV10 relaxation in a fixed cell for the elastic constants, 5 runs (6 atoms, 135 k-points): from 23 s (1 step) to 2.2 min (3 steps) on 16 vCPUs, summing to 8.7 min.", "Together these used 2.4 vCPU-hours."]}}